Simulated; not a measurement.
{"formula": "InSeS", "space_group": "P2_1/c", "property": "refractive index and optical absorption", "method": {"name": "r²SCAN+rVV10 by independent particles, moved to HSE06's gap, without excitons, local fields, phonons or spin–orbit coupling", "program": "dft", "known_error": "In our tests on 54 crystals with direct gaps over 1.2 eV, it missed the refractive index measured below the gap by 3% on average, while Abbe numbers were about a quarter too high, and absorption near the edge was often only half the measured."}, "notes": ["Local fields, which are strong in a molecule or a molecular ion, would lower the index most along its bonds, and can halve the birefringence.", "The onsets share the error of HSE06's gap. In our tests on 150 semiconductors to which it gave 1 to 4 eV, HSE06 missed the measured gap by 0.3 eV on average, and was up to about 1 eV too narrow in ionic ones.", "Coordinates of k are in the reciprocal axes of the conventional cell.", "The remaining notes are on the crystal's structure and ground state.", "The gap in r²SCAN+rVV10 is typically 20 to 30% too narrow, by our tests."], "structure": {"cell": {"a": 5.402, "b": 8.576, "c": 6.69, "beta": 91.77}, "sites": [["In", "4e", 0.0271, 0.0781, 0.2452], ["Se", "4e", 0.3508, 0.5966, 0.5383], ["S", "4e", 0.1678, 0.1604, 0.5877]], "relaxed_in": "r²SCAN+rVV10", "starting_structure": "a calculated one from the Alexandria database"}, "values": {"refractive_index_at_long_wavelengths": 2.69, "electronic_permittivity": 7.24, "refractive_index_at_589_nm": 2.99, "refractive_index_at_589_nm_by_polarisation": {"at 10° from c": 2.87, "along b": 2.95, "at 12° from a": 3.14}, "birefringence_at_long_wavelengths": 0.148, "birefringence_at_589_nm": 0.272, "abbe_number": null, "onset_of_direct_absorption_at_1_per_μm_eV": 2.49, "onset_above_band_gap_eV": 0.37, "onset_of_direct_absorption_at_10_per_μm_eV": 2.8, "direct_absorption_at_589_nm_per_μm": 0, "efficiency_of_an_ideal_solar_cell_0.5_μm_thick_by_direct_absorption_percent": 10.8}, "ground_state": {"method": "r²SCAN+rVV10", "program": "dft", "energy_above_hull_meV_per_atom": 94, "magnetic_order": "none"}, "notes_on_the_results": {"notes": ["Every transition is moved up by 0.53 eV, which makes the least direct gap 2.41 eV, as in HSE06. The band gap in HSE06 is 2.12 eV, and without phonons nothing is absorbed between the two.", "The transition across r²SCAN+rVV10's least direct gap, at a point near k = (0.22, 0, −0.08), is weak: its Kane energy 2|p|²/m is 0.46 eV, as a mean over polarisations. The first transition at that point whose mean Kane energy is 1 eV or more lies 0.74 eV higher.", "Some polarisation reaches 1 per μm at 2.42 eV, and at 2.66 eV all of them do, a spread of 0.24 eV. The first polarisation lies at 13° from a and the last at 21° from c, 80° apart.", "Up to 9 eV, the mean ε₂, smoothed, has peaks of 9.9 at 4.5 eV and 9.5 at 5.9 eV.", "The mean index rises by 0.4019 from 656 to 486 nm, for an Abbe number of 5.0, which doesn't count, since the crystal absorbs at or near those wavelengths.", "Sunlight (AM1.5G) offers 12.2 mA/cm² above the band gap of 2.12 eV, of which a film 500 nm thick on a mirror, with no reflection at its front, absorbs 6.5 by direct transitions. With only the radiative loss of a perfect absorber with that gap, a film's efficiency would be 10.8%."]}, "run_times": {"this_property": ["HSE06 single point with band energies (12 atoms, 45 k-points, bands at 9 k-points): 76 s on 16 vCPUs (Intel Xeon).", "r²SCAN+rVV10 single point with independent-particle optics, 2 runs (12 atoms, 60 k-points): 33 s (1 k-point for the optics, 22 empty bands) and 17 min (57 empty bands) on 4 vCPUs (AMD EPYC).", "Together these used 91 vCPU-minutes."]}}